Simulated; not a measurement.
{"formula": "Sc4InSbO", "space_group": "Cmcm", "property": "relaxed structure and formation energy", "method": {"name": "r²SCAN", "program": "dft", "known_error": "On compounds other than oxides and halides in our tests, it missed measured formation enthalpies by 0.06 eV per atom and volumes by 1.6% on average. Its competing phases and elements may have used any of our builds. Put on one zero, their energies agreed within 0.13 meV per atom in nine of ten, but about one magnetic run in fifty ended in another state."}, "notes": ["A learned potential took the relaxation's first steps, and DFT finished it. No distortion of lower symmetry was looked for, except any that an order of spins or orbitals brings, so the crystal may be unstable against one.", "The values with spin–orbit coupling rest on a further run, with no atom moved and the spins started along c. All the others leave it out.", "The hull is built from a list of measured and predicted phases of these elements, in the same method. Most of those were relaxed by a learned potential and then loosely by DFT, which in a few left the potential's cell as it was.", "In our tests the cohesive energies of 22 transition metals missed by 0.4 eV per atom on average, and a compound carries its elements' errors in proportion.", "The states at the Fermi level are averaged over about 0.1 eV.", "A label such as Sc1 counts that element's sites, in the structure's order.", "Our list of phases has no other structure of this formula, so none was compared."], "caution": "Some of these results are doubtful; see the notes after them.", "structure": {"cell": {"a": 6.077, "b": 15.305, "c": 6.076}, "sites": [["Sc", "4c", 0, 0.0863, 0.25], ["Sc", "4c", 0, 0.4139, 0.25], ["Sc", "8d", 0.25, 0.25, 0], ["In", "4c", 0, 0.6074, 0.25], ["Sb", "4c", 0, 0.8918, 0.25], ["O", "4c", 0, 0.2497, 0.25]], "relaxed_in": "r²SCAN", "before_relaxation": {"source": "a calculated one from the Alexandria database", "space_group": "Cmcm", "cell": {"a": 6.098, "b": 15.382, "c": 6.097}, "sites": [["Sc", "4c", 0, 0.0866, 0.25], ["Sc", "4c", 0, 0.4125, 0.25], ["Sc", "8d", 0.25, 0.25, 0], ["In", "4c", 0, 0.6064, 0.25], ["Sb", "4c", 0, 0.8925, 0.25], ["O", "4c", 0, 0.2507, 0.25]]}}, "values": {"formation_energy_eV_per_atom": -1.412, "energy_above_hull_meV_per_atom": 73, "cohesive_energy_eV_per_atom": 4.83, "band_gap_eV": 0.0, "states_at_fermi_level_per_eV_per_atom": 0.53, "unenhanced_sommerfeld_coefficient_mJ_per_K2_per_mol_of_atoms": 1.26, "density_g_per_cm3": 5.08, "volume_Å3_per_atom": 20.18, "magnetic_order": "ferromagnetic", "kind_of_order_is_decided_in_this_method": true, "net_moment_μB_per_formula_unit": 1.58, "formation_energy_with_spin_orbit_eV_per_atom": -1.413, "band_gap_with_spin_orbit_eV": 0.0, "states_at_fermi_level_with_spin_orbit_per_eV_per_atom": 0.52, "dimensions_of_bonding": 3, "is_polar": false, "nearest_neighbours_Å": {"Sc–O": 2.15, "Sc–In": 2.96, "Sc–Sb": 2.98}, "neighbours": {"Sc1": "1 O at 2.50 Å, 3 Sb (1 at 2.98 and 2 at 3.06 Å), 2 In at 3.06 Å and 4 Sc at 3.30 Å", "Sc2": "1 O at 2.51 Å, 3 In (1 at 2.96 and 2 at 3.06 Å), 2 Sb at 3.06 Å and 4 Sc at 3.30 Å", "Sc3": "2 O at 2.15 Å (180° apart), 8 Sc (4 at 3.04 and 4 at 3.30 Å), 2 Sb at 3.05 Å and 2 In at 3.06 Å", "In": "9 Sc (1 at 2.96 and 8 at 3.06 Å)", "Sb": "9 Sc (1 at 2.98, 4 at 3.05 and 4 at 3.06 Å)", "O": "6 Sc (4 at 2.15, 1 at 2.50 and 1 at 2.51 Å) [OSc₆ octahedron, uneven bonds]"}, "lowest_mixture_of_other_formulas": [{"formula": "Sc5Sb3", "space_group": "Pnma", "share_of_atoms": 0.381, "formation_energy_eV_per_atom": -0.973, "structure_is_from": "the Materials Project"}, {"formula": "Sc3InO", "space_group": "Pm-3m", "share_of_atoms": 0.357, "formation_energy_eV_per_atom": -1.612, "structure_is_from": "OQMD"}, {"formula": "ScIn", "space_group": "P4/mmm", "share_of_atoms": 0.143, "formation_energy_eV_per_atom": -0.556, "structure_is_from": "the Materials Project"}, {"formula": "Sc2O3", "space_group": "Ia-3", "share_of_atoms": 0.119, "formation_energy_eV_per_atom": -3.857, "structure_is_from": "the Materials Project"}], "energy_above_that_mixture_meV_per_atom": 73}, "notes_on_the_results": {"notes": ["The formation energy is relative to hcp Sc (ferromagnetic in r²SCAN, unlike the real metal; the moments lower that metal by about 40 meV per Sc atom), tetragonal In, rhombohedral Sb and O₂ molecules.", "DFT often gives a metal weak moments that the real one lacks, so this one's may not be real."]}, "run_times": {"relaxation_and_ground_state": ["The learned potential PET-MAD, first guess at the structure, which DFT may not use (14 atoms): 14 s on 4 vCPUs (AMD EPYC).", "r²SCAN single point, 2 runs (14 atoms): 21 s (160 k-points, light settings) and 22 s (36 k-points, spin-polarised) on 4 vCPUs (Intel Xeon).", "r²SCAN single point, 23 runs (spin-polarised): from 12 s (14 atoms, 160 k-points, light settings) to 1.8 min (28 atoms, 160 k-points) on 16 vCPUs, summing to 15 min.", "r²SCAN relaxation, 2 runs (spin-polarised, 5 steps): 34 s (14 atoms, 144 k-points) and 49 s (28 atoms, 72 k-points) on 16 vCPUs (AMD EPYC).", "r²SCAN single point with band energies (14 atoms, 320 k-points, bands at 166 k-points, spin-polarised): 40 s on 16 vCPUs (AMD EPYC).", "r²SCAN single point with density of states (14 atoms, 90 k-points, 720-point k-mesh for the density of states, spin-polarised): 27 s on 16 vCPUs (AMD EPYC).", "r²SCAN+SOC single point with density of states (14 atoms, 90 k-points, 720-point k-mesh for the density of states): 79 s on 16 vCPUs (AMD EPYC).", "Together these used 5.2 vCPU-hours."]}}